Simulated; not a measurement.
{"molecule": "TaCl3(NH2)", "what": "The cross section and rate for the ionisation of amidotrichlorotantalum by electrons, with its polarisability, in the gas", "formula": "H2Cl3NTa", "ligands": {"NH2": "amido"}, "about": "Each species is calculated as one molecule in vacuum, in its lowest form found. Molecules are chosen to fill series, and some have never been made.", "series": ["The ions of MCl3(NH2), in the gas", "The ions of TaCl3X, in the gas", "The ions of TaClₙ(NH2), in the gas", "The ions of TaCl₄₋ₙ(NH2)ₙ, in the gas"], "method": {"structure": "The lowest form found of the neutral, a doublet, from starts that the learned potential OrbMol-v2 proposed. It was relaxed in ωB97X-D3(BJ), in PySCF.", "cross_section": "The binary-encounter-Bethe (BEB) model of Kim and Rudd (Phys. Rev. A 50, 3954), a formula with no fitted constant, on the binding and kinetic energies of Hartree–Fock orbitals from PySCF 2.15.1. Those are in def2-TZVP. The level with the largest share (96%) of the orbital that ωB97X-D3(BJ)'s ion lacks is moved to ωB97M-V's vertical ionisation energy, as is any that lies above that, and the others keep Hartree–Fock's energies, which are often too deep. The rates depend strongly on those levels, so they're rougher than the peak. It's the total over all the ions that a collision gives, but leaves out excitation followed by autoionisation. Orbitals of like energies are listed together. Atoms beyond Ne have that basis uncontracted, and SBKJC core potentials, after Huo and Kim (Chem. Phys. Lett. 319, 576). Ionisation from those cores is left out.", "on_G₀W₀'s_levels": "The same sum, on ωB97X-D3(BJ)'s orbitals in that basis, with their binding energies from PySCF's G₀W₀ (density-fitted, by analytic continuation), and with no level moved. Each estimates a band of the photoelectron spectrum, without spin–orbit coupling, though beyond about 20 eV a real band often breaks up into satellites. Levels that DFT puts deeper than 40 eV only keep DFT's energies, and are marked so. A level's make-up is Löwdin's, in the free atoms' orbitals. Each spin has levels of its own, which only roughly stand for the ion's multiplets.", "dipole_and_polarisability": "ωB97M-V without its VV10 term, in PySCF, with all electrons in x2c-TZVPPall and diffuse functions. The polarisability is the electronic part alone, from the dipole in small static fields."}, "checks_against_measurements": ["On 1 measured peak cross section of a transition metal's compound, BEB on Hartree–Fock's levels is off by 0.30 Å² (2.0%), but that is too few to judge. BEB on G₀W₀'s levels is off by 9.7%.", "The rates, and the cross sections away from the peak, aren't checked.", "On 23 measured first photoelectron bands of transition metals' compounds (mostly closed shells), G₀W₀ is off by a mean of 0.25 eV (2.6%) and at most 0.7 eV, which passes the limit of 5% that was set beforehand. Their deeper levels aren't checked.", "On 16 measured polarisabilities (of hydrides, halides, three metallocenes and OsO4), ωB97M-V is off by a mean of 0.31 Å³ (3.6%), which passes the limit of 6% that was set beforehand, as do its trends. It had no case like this one, so this counts as unchecked."], "vertical_ionisation_energy_eV": {"ωB97M-V": 7.23, "PBE0-D3(BJ)": 7.12, "r²SCAN-D4": 6.97, "B2GP-PLYP-D3(BJ)": 6.98, "CCSD(T)": 7.05}, "Hartree–Fock_orbitals_[binding_eV,kinetic_eV,electrons]": [[9.0, 42.5, 1, "moved to the ionisation energy"], [11.7, 35.5, 2], [12.5, 23.8, 2], [12.9, 23.0, 2], [13.3, 22.6, 4], [13.3, 24.8, 1], [14.0, 24.1, 3], [14.3, 26.5, 3], [14.5, 26.5, 1], [14.9, 25.4, 2], [16.4, 41.5, 2], [18.7, 35.0, 2], [29.4, 15.9, 6], [31.1, 50.2, 2], [49.8, 46.6, 1], [51.2, 46.2, 3], [52.3, 45.9, 2], [90.1, 35.9, 2], [423.9, 601.9, 2]], "BEB_cross_section_Å²": {"8 eV": 0.0904, "10 eV": 0.33, "12 eV": 0.561, "15 eV": 1.98, "20 eV": 5.82, "30 eV": 10.8, "50 eV": 14.9, "70 eV": 15.7, "100 eV": 15.2, "200 eV": 12.0, "500 eV": 6.96, "1000 eV": 4.21}, "its_peak": {"eV": 72, "Å²": 15.7}, "BEB_rate_coefficient_for_Maxwellian_electrons_m³_per_s": {"kT = 2 eV": {"value": 4.8e-16, "with_the_methods'_highest_and_lowest_ionisation_energies": [4.8e-16, 5.4e-16]}, "kT = 3 eV": {"value": 3.3e-15, "with_the_methods'_highest_and_lowest_ionisation_energies": [3.3e-15, 3.5e-15]}, "kT = 5 eV": {"value": 2.1e-14, "with_the_methods'_highest_and_lowest_ionisation_energies": [2.1e-14, 2.1e-14]}, "kT = 10 eV": {"value": 1.1e-13, "with_the_methods'_highest_and_lowest_ionisation_energies": [1.1e-13, 1.1e-13]}}, "on_G₀W₀'s_levels": {"G₀W₀_levels_[binding_eV,kinetic_eV,electrons,make-up]": [[7.0, 42.1, 1, "67% Ta 5d, 25% Cl 3p"], [10.8, 36.6, 2, "62% N 2p, 35% Cl 3p"], [11.7, 24.1, 2, "100% Cl 3p"], [12.0, 23.4, 2, "96% Cl 3p"], [12.4, 23.4, 5, "88% Cl 3p"], [12.9, 24.2, 3, "70% Cl 3p, 21% Ta 5d"], [13.2, 26.6, 3, "79% Cl 3p"], [13.4, 27.3, 1, "77% Cl 3p"], [13.8, 26.3, 2, "76% Cl 3p"], [14.8, 41.4, 2, "62% N 2p"], [17.3, 35.8, 2, "64% N 2p, 30% H 1s"], [24.7, 16.1, 6, "89% Cl 3s"], [26.9, 50.6, 2, "60% N 2s, 28% H 1s"], [45.9, 46.2, 3, "98% Ta 5p", "DFT's"], [46.6, 46.1, 3, "97% Ta 5p", "DFT's"], [80.7, 36.5, 2, "98% Ta 5s", "DFT's"], [392.7, 601.4, 2, "100% N 1s", "DFT's"]], "BEB_cross_section_Å²": {"8 eV": 0.124, "10 eV": 0.379, "12 eV": 0.754, "15 eV": 3.16, "20 eV": 7.6, "30 eV": 13.2, "50 eV": 17.4, "70 eV": 18.1, "100 eV": 17.3, "200 eV": 13.5, "500 eV": 7.76, "1000 eV": 4.67}, "its_peak": {"eV": 69, "Å²": 18.1}, "BEB_rate_coefficient_for_Maxwellian_electrons_m³_per_s": {"kT = 2 eV": 6.6e-16, "kT = 3 eV": 4.6e-15, "kT = 5 eV": 2.7e-14, "kT = 10 eV": 1.3e-13}, "agreement": "Its first level, at 7.02 eV, is 2% below ωB97M-V's vertical ionisation energy without its spin–orbit shift. Its peak is 16% above that on Hartree–Fock's levels, and its rate at kT = 3 eV is 38% above theirs."}, "in_ωB97M-V": {"dipole_moment_D": 2.75, "mean_polarisability_Å³": 14.1}, "atoms_in_ωB97X-D3(BJ)_Å": "Ta 0.000 0.000 0.000; Cl -1.178 1.707 -0.992; Cl -1.439 -1.086 1.414; Cl 1.910 0.458 1.195; N 0.621 -1.082 -1.490; H 1.264 -0.760 -2.206; H 0.353 -2.040 -1.670", "run_times": ["ωB97X-D3(BJ) relaxations of a neutral species, with its vibrations, and its single points in four functionals and with spin–orbit coupling, and its ions at that structure, its Hartree–Fock orbitals and its dipole in small fields, in PySCF (7 atoms): 1,250 s on 8 vCPUs (AMD EPYC).", "ωB97X-D3(BJ) single points of a neutral and its cation, with the neutral's Hartree–Fock orbitals and G0W0 levels, in PySCF (7 atoms): 73 s on 4 vCPUs (AMD EPYC)."]}